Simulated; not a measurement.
{"formula": "Ce2Zn6Ge3", "space_group": "P-62m", "property": "magnetic ground state among collinear orders", "method": {"name": "r²SCAN", "program": "dft", "known_error": "On compounds of Ce, Yb and the actinides in our tests, it told rightly whether a magnet has a net moment or is an antiferromagnet in 29 of 41, and gave moments to 30 of 43 that have no magnetic order."}, "notes": ["The moments are spins alone, and a site's is that within a sphere whose radius is about 0.4 of its atom's shortest bond.", "r²SCAN leaves the 4f electron of trivalent Ce at the Fermi level, which can make an insulator a metal. A partly filled 4f shell has several states in r²SCAN, and a calculation can end in one that is up to 0.1 eV per atom above the lowest.", "r²SCAN can give a metal moments that are too large, or that the real one lacks, and can choose the wrong order.", "The moment on Ce is the spin alone, without the orbital moment, which opposes the spin and is usually larger."], "caution": "Some of these results are doubtful; see the notes after them.", "structure": {"cell": {"a": 7.628, "c": 4.102}, "sites": [["Ce", "2c", "1/3", "2/3", 0], ["Zn", "3f", 0.1884, 0, 0], ["Zn", "3g", 0.7127, 0, 0.5], ["Ge", "3g", 0.3802, 0, 0.5]], "relaxed_in": "r²SCAN", "starting_structure": "a measured one from the Crystallography Open Database"}, "values": {"magnetic_order": "antiferromagnetic", "kind_of_order_is_decided_in_this_method": false, "net_moment_μB_per_formula_unit": 0.0, "site_moments_μB": {"Ce": [1.01, -1.01]}, "list_of_orders": [{"order": "the ground state's order (spins opposed in all of the Ce–Ce pairs at 4.08 Å and 1/3 at 4.40 Å)", "energy_meV_per_magnetic_atom": -92}, {"order": "parallel spins", "energy_meV_per_magnetic_atom": 0}, {"order": "spins opposed in all of the Ce–Ce pairs at 4.08 Å and none at 4.40 Å", "energy_meV_per_magnetic_atom": 5.1}, {"order": "spins opposed in none of the Ce–Ce pairs at 4.08 Å and 2/3 at 4.40 Å", "energy_meV_per_magnetic_atom": 6.8}]}, "measured": ["Measured: saturation moment per atom 0.1455 μB (2 K, magnetization at 6 T)."], "ground_state": {"method": "r²SCAN", "program": "dft", "energy_above_hull_meV_per_atom": 0}, "notes_on_the_results": {"notes": ["By their coarse meshes of k-points, the list's energies can be several meV off.", "The magnetic order is undecided, since the states that were compared may fill their orbitals differently. The values are for the one that ends lowest. Spins are opposed in all of the Ce–Ce pairs at 4.10 Å and in 1/3 at 4.40 Å. The spins form (101) layers 1.2 to 2.3 Å apart, two up and two down.", "This is the lowest state found from nine collinear starts. The list's distances and energies, per Ce, are from rougher runs with fewer k-points, on the structure relaxed from parallel spins. With the two compared states relaxed and with the full k-points, this state lies 96 meV per Ce below parallel spins. The list leaves out further states, from +7.1 up.", "In our runs on such 4f spins, the parallel order and the best opposed one mostly lie within a few meV, so a difference this large probably comes from another filling of the 4f orbitals. So the order is in doubt.", "In its magnetic order, a distortion strains the crystal by up to 0.2%, which is averaged out in the structure that is given."]}}